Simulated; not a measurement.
{"formula": "KSi2P3", "space_group": "C2/c", "property": "relaxed structure and ground state", "method": {"name": "r²SCAN+D3", "program": "dft", "in_general": "The crystal is relaxed with density functional theory in a plane-wave PAW code, using r²SCAN+D3, with spin. That is r²SCAN, a meta-GGA functional, with the D3(BJ) correction for dispersion forces. DFT starts from a learned potential's guess (PET-MAD or PET-OMat) where that lies near the starting structure, and from the starting structure too where the guess goes far. A few collinear magnetic orders are tried wherever a moment survives, and the relaxation keeps the starting symmetry unless such an order lowers it. All this is at 0 K, for perfectly ordered crystals, without zero-point energy, spin–orbit coupling or a Hubbard U. D3 adds an attraction between pairs of atoms, whose strength goes by their elements and their numbers of neighbours. It is used with Becke–Johnson damping and without its three-body term. D4 has one, but its pair terms differ too, since they depend on charges and have other fitted numbers. In the binding between layers, chains or molecules, that difference outweighed the triples in about half of 38 crystals that we compared. For some elements the pairs' strength can change abruptly with the number of neighbours, which put steps of up to 75 meV per atom in the energies of their measured crystals as we scaled the cells. Such steps turned up with Cr, Mn, Fe, Co, Ni, Ge, Mo, Tc, Ru, Pd, In, Sn, W, Re, Tl and Pb, though seldom with some of them."}, "values": {"volume_Å3_per_atom": 22.13, "density_g_per_cm3": 2.35, "formation_energy_eV_per_atom": -0.451, "band_gap_eV": 1.22, "least_direct_gap_eV": 1.31, "magnetic_order": "none"}, "structure": {"cell": {"a": 10.112, "b": 10.11, "c": 20.935, "beta": 96.93}, "sites": [["K", "8f", 0.0796, 0.1879, 0.0684], ["K", "8f", 0.1704, 0.4369, 0.4315], ["Si", "4e", 0, 0.0609, 0.25], ["Si", "4e", 0, 0.5641, 0.25], ["Si", "8f", 0.0313, 0.1876, 0.8749], ["Si", "8f", 0.2189, 0.4376, 0.6254], ["Si", "8f", 0.2483, 0.1876, 0.75], ["P", "8f", 0.078, 0.313, 0.5621], ["P", "8f", 0.1013, 0.4301, 0.1843], ["P", "8f", 0.1158, 0.0549, 0.6833], ["P", "8f", 0.1342, 0.1948, 0.3158], ["P", "8f", 0.1493, 0.3201, 0.8167], ["P", "8f", 0.172, 0.0622, 0.938]], "relaxed_in": "r²SCAN+D3", "starting_structure": "a measured one from the Crystallography Open Database", "before_relaxation": {"space_group": "C2/c", "cell": {"a": 10.133, "b": 10.138, "c": 21.118, "beta": 96.88}, "sites": [["K", "8f", 0.079, 0.1879, 0.067], ["K", "8f", 0.1706, 0.4373, 0.433], ["Si", "4e", 0, 0.061, 0.25], ["Si", "4e", 0, 0.564, 0.25], ["Si", "8f", 0.031, 0.1875, 0.8736], ["Si", "8f", 0.2192, 0.4375, 0.6266], ["Si", "8f", 0.2484, 0.1877, 0.75], ["P", "8f", 0.0787, 0.3125, 0.5639], ["P", "8f", 0.1013, 0.4301, 0.1847], ["P", "8f", 0.1156, 0.0556, 0.6838], ["P", "8f", 0.134, 0.1953, 0.3153], ["P", "8f", 0.1488, 0.3195, 0.8164], ["P", "8f", 0.1718, 0.0623, 0.9361]]}}, "measured": ["Measured at an unlisted temperature: a = 10.133 Å, b = 10.138 Å, c = 21.118 Å and β = 96.88° (Feng et al., Journal of Solid State Chemistry, 2013; COD 1562574). The relaxed volume is 1.4% smaller. In the measured cell, the relaxed fractional coordinates put every atom within 0.04 Å of its measured place."], "notes_on_the_results": {"notes": ["Relaxed KSi₂P₃: space group C2/c, 48 atoms in the primitive cell, 22.13 Å³ per atom, 2.35 g/cm³", "Neighbours: K1 and K2 have 8 P at 3.25 to 3.58 Å and 2 K at 3.57 to 3.58 Å. Si1, Si2, Si4 and Si5 have 4 P at 2.22 to 2.26 Å [SiP₄ tetrahedron, angles 105 to 117°]. Si3 has 4 P (2 at 2.22 and 2 at 2.25 Å) [SiP₄ tetrahedron, angles 108 to 115°]. P1 and P6 have 2 Si at 2.22 Å (107° apart) and 4 K at 3.25 to 3.58 Å. P2, P3, P4 and P5 have 3 Si at 2.25 to 2.26 Å and 2 K at 3.42 to 3.44 Å. The shortest Si–Si distance is 3.55 Å.", "Formation energy: −0.451 eV per atom, from bcc K (space group Im-3m), Si (space group Fd-3m) and black P (space group Cmce; measured enthalpies usually start from red P or else from white P, which lies higher).", "Magnetism: no moments survive from a start with parallel spins.", "Band gap (r²SCAN+D3): 1.22 eV, indirect, from a point near k = (0.23, 0.25, −0.47) to Γ. At their nearest, the two edges' k-points lie 0.24 Å⁻¹ apart. The least direct gap is 1.31 eV, at Γ. Here k is in the reciprocal axes of the conventional cell."]}, "run_times": {"this_calculation": ["The learned potential PET-MAD, first guess at the structure, which DFT may not use (48 atoms): 13 s on 4 vCPUs (AMD EPYC).", "r²SCAN+D3 single point, 2 runs (48 atoms): 15 s (15 k-points, spin-polarised) and 18 s (48 k-points) on 16 vCPUs (AMD EPYC).", "r²SCAN+D3 relaxation (48 atoms, 15 k-points, 6 steps): 17 s on 16 vCPUs (AMD EPYC).", "r²SCAN+D3 single point with band energies, 3 runs (48 atoms, 15 k-points): from 13 s (bands at 10 k-points) to 27 s (bands at 28 k-points) on 16 vCPUs (AMD EPYC), summing to 67 s.", "s-dftd3, D3 dispersion energies at several volumes (48 atoms): 1 s on 4 vCPUs (Intel Xeon).", "Together these used 32 vCPU-minutes."]}}